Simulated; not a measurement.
{"title": "Diffusion of Cr through V₂N, by V vacancies", "series": ["Cr in conducting nitrides, on a metal's site", "Guests in V₂N, on the V site"], "method": "Plane-wave PAW DFT in our DFT code, in a neutral periodic cell of the ideal crystal, of fixed size, at 0 K, with no zero-point energy or spin–orbit coupling. The learned potential PET-MAD-S 1.6 proposed starting structures, and gives none of the values. r²SCAN relaxed them with quicker settings: a 2×2×2 k-mesh, a smearing of 0.2 eV, coarser grids, larger cores for a host's late metals, and plane waves that fade out around 390 eV. r²SCAN's energies are single points at those structures, on a 6×6×6 mesh (interpolated from a coarser one) with that cutoff at 510 eV and a search for lower electronic and magnetic states, and are extrapolated from a smearing of 0.1 eV to none. PBEsol, RPBE and optB86b-vdW gave single points on the coarse mesh, with spin only where r²SCAN has moments and with those structures stretched to each one's own lattice, and take r²SCAN's correction for the mesh.", "search": "The potential found 28 forms and tried 151 paths between them. r²SCAN then made 18 relaxations, screened the saddles that could matter by single points, and made 21 climbing-image elastic bands, from bent starts. No saddle's vibrations were calculated. The search allows one vacancy, within 5.0 Å of the guest, and at most one host atom on a wrong site, so it leaves out clusters of vacancies. This is diffusion through the perfect lattice, while in a real film grain boundaries are often much faster.", "definitions": "The migration barrier is the highest saddle of the lowest path found on which the guest can travel without end, over the defect's lowest form. The pair has to travel as a whole, so the vacancy must also get round the guest, or leave it and come back. A binding energy is positive where the two attract. The activation energies are the highest saddle over the lone guest on its site, with and without the cost of making the vacancy, and hold at low temperature while few guests are paired. But where a vacancy costs less than the binding energy, most guests on these sites are paired in equilibrium, so the one with equilibrium vacancies counts from the pair, and equals the migration barrier. Clusters aren't allowed for. A guest that prefers another sort of site has to pay that difference too. A removed host atom goes to a reservoir at either of two limits. Each is where the host meets that pure element (body-centred cubic V; N₂ gas) or, if that comes first, where the other element's vacancies cost nothing. Each method has its own limits, which are named as in r²SCAN. These are outer bounds, which ignore antisites, the host's other compounds and any that the guest would form. A relaxation volume is by how much the defect would swell the crystal at a fixed shape (which the bulk modulus also assumes), and directions are on the conventional cell's three axes.", "known_errors": "Against measurements, the main method's activation energies with equilibrium vacancies, taken at a pure element's chemical potential or midway between the two and not at these records' narrower limits, were 51% off on average (2.25 eV, and at worst 101% too high, for Mo in MoSi₂) for 10 cases in TiC, ZrC, NbC, NiAl, MoSi₂, TiSi₂, CoSi₂ and TiN, and 9 were too high. That misses our mark for the values. The other functionals erred alike. The cell's size and the search's limits explain a part. The rest, which wasn't tested, is probably that real samples are off stoichiometry, and diffuse by clusters of defects or along boundaries. So diffusion in a real film may be many decades faster. The barrier wasn't checked apart from the other terms. In tests, a final mesh 1.6 times as dense moved 9 barriers by 0.01 eV on average (0.4% of their size, and 0.03 eV at most), and 21 vacancies' formation energies by 0.03 eV on average (1.4% of their size, and 0.13 eV at most). Cells of twice the size moved 14 barriers by 0.09 eV on average (3.0% of their size, and 0.39 eV at most), and 12 vacancies' formation energies by 0.07 eV on average (2.3% of their size, and 0.29 eV at most). VASP in our DFT code's place moved 7 barriers by 0.01 eV on average (0.3% of their size, and 0.02 eV at most), and 4 vacancies' formation energies by 0.01 eV on average (0.3% of their size, and 0.02 eV at most). The search can miss a lower path or form. Of 53 routes that a test searched again, twice as hard and with other potentials, 4 ended with a saddle or a resting form over 0.1 eV lower, and 2 with one that much higher, by up to 23% of the barrier. Binding energies are less sure in proportion. The denser mesh moved 7 of them by 0.03 eV on average (9% of their size, and 0.06 eV at most), and the larger cells moved 10 by 0.04 eV (10%, and 0.14 eV at most).", "host": {"name": "V₂N", "structure": "ε-Fe₂N type, a hexagonal metal with half its octahedral holes filled", "space_group": "P-31m (162)", "r²SCAN lattice constants, Å": [4.876, 4.876, 4.515], "r²SCAN bulk modulus, GPa": 287, "supercell": "108 sites, at least 10.75 Å from their images", "formation energy, eV per atom": {"r²SCAN": -1.1, "PBEsol": -1.12, "RPBE": -0.85, "optB86b-vdW": -1.1}, "r²SCAN mean Bader charges, e": {"V": 0.89, "N": -1.79}, "r²SCAN chemical potentials, in eV from the pure elements'": {"V-rich": {"V": 0.0, "N": -3.29}, "N-rich": {"V": -1.64, "N": 0.0}}}, "values": {"migration barrier, eV": {"r²SCAN": 2.42, "PBEsol": 2.84, "RPBE": 2.44, "optB86b-vdW": 2.64}, "vacancy's formation energy, eV": {"against pure V": {"r²SCAN": 2.77, "PBEsol": 3.0, "RPBE": 2.48, "optB86b-vdW": 2.88}, "V-rich": {"r²SCAN": 2.77, "PBEsol": 3.0, "RPBE": 2.48, "optB86b-vdW": 2.88}, "N-rich": {"r²SCAN": 1.13, "PBEsol": 1.31, "RPBE": 1.21, "optB86b-vdW": 1.23}}, "activation energy with equilibrium vacancies, eV": {"V-rich": {"r²SCAN": 5.02, "PBEsol": 5.69, "RPBE": 4.78, "optB86b-vdW": 5.36}, "N-rich": {"r²SCAN": 3.38, "PBEsol": 4.01, "RPBE": 3.5, "optB86b-vdW": 3.72}}, "binding energy of the lowest pair, eV": {"r²SCAN": 0.16, "PBEsol": 0.15, "RPBE": 0.14, "optB86b-vdW": 0.15}, "activation energy at a fixed concentration of vacancies, eV": {"r²SCAN": 2.25, "PBEsol": 2.69, "RPBE": 2.29, "optB86b-vdW": 2.49}, "r²SCAN binding energy of a pair 4.88 Å apart, partly with the quicker settings, eV": 0.01, "the path's highest hop that moves the guest": {"in which": "the guest moves 3.0 Å", "its top over the lowest pair, eV": {"r²SCAN": 2.29, "PBEsol": 2.84, "RPBE": 2.44, "optB86b-vdW": 2.64}}, "directions": "That barrier is for travel within the (0 0 1) plane or any equivalent. A vacancy that goes further than 5.0 Å from the guest wasn't tried, and might open more directions at that barrier.", "migration barrier in all three dimensions (an upper bound), eV": {"r²SCAN": 2.66, "PBEsol": 3.01, "RPBE": 2.65, "optB86b-vdW": 2.83}, "agreement": "r²SCAN, PBEsol, RPBE and optB86b-vdW put the migration barrier from 2.42 to 2.84 eV, a spread of 17% of r²SCAN's value."}, "rates": {"about": "Each is log₁₀ of a rate in s⁻¹, as ν exp(−E/kT) with that functional's energy. ν is 5.5 THz, the frequency in a sine-shaped well of the limiting hop's r²SCAN height, length and mass. That leaves out the entropy and the number of equivalent hops, which can add two or more decades, and an error of 0.1 eV is 0.75 decades at 400 °C.", "one pair's passages over the highest saddle": {"100 °C": {"r²SCAN": -19.9, "PBEsol": -25.7, "RPBE": -20.2, "optB86b-vdW": -22.8}, "400 °C": {"r²SCAN": -5.3, "PBEsol": -8.6, "RPBE": -5.5, "optB86b-vdW": -7.0}, "800 °C": {"r²SCAN": 1.4, "PBEsol": -0.6, "RPBE": 1.3, "optB86b-vdW": 0.4}}}, "the lowest form, in r²SCAN": {"form": "The guest is on a site of V, 0.13 Å from its centre. Empty site: V (2.9 Å from the guest).", "guest's nearest atoms' distances, Å": {"N": [1.94, 1.96, 1.96]}, "guest's Bader charge, e": 0.7, "guest's Bader volume, Å³": 12.1, "guest's moment, μB": 1.83, "relaxation volume, Å³": -3.2, "guest's moment in the other methods, μB": {"PBEsol": 0.0, "RPBE": 0.29, "optB86b-vdW": 0.0}, "atoms around the guest (x y z from it, Å)": "N -0.75 1.29 1.24; N 1.66 -0.06 -1.04; N -0.78 -1.46 -1.04; V -1.61 -0.07 -2.20; V 0.86 1.36 -2.20; V 0.83 -1.45 -2.20; V -2.41 1.34 0.12; V 0.04 2.76 0.12; V -2.38 -1.45 0.11; V 2.45 1.33 0.11; V 0.90 1.32 2.35; V -1.60 -0.12 2.35; V 0.04 -2.85 0.15; V 2.45 -1.46 0.15; N -3.21 -0.06 -1.04; N 1.66 2.75 -1.04"}, "the highest saddle, in r²SCAN": {"on a hop in which": "an atom of V moves 2.75 Å", "that atom's nearest atoms' distances, Å": {"N": [1.92, 2.08, 2.41], "Cr": [2.25], "V": [2.43]}, "guest's nearest atoms' distances, Å": {"N": [1.94, 1.94, 1.95], "V": [2.25]}, "guest's Bader charge, e": 0.46, "guest's Bader volume, Å³": 11.3, "guest's moment, μB": 0.87, "relaxation volume, Å³": -1.4, "atoms around the guest (x y z from it, Å)": "N -0.75 -1.52 -0.95; N 1.68 -0.11 -0.97; N -0.70 1.23 1.35; V 0.74 -0.06 2.13; V -1.58 -0.12 -2.11; V 0.91 1.33 -2.11; V 0.11 2.69 0.29; V -2.38 1.28 0.21; V 0.87 -1.50 -2.10; V -2.35 -1.51 0.20; V 2.51 1.26 0.17; V 2.45 -1.49 0.26; V 0.08 -2.88 0.25; V -1.68 -0.13 2.40; N -3.19 -0.11 -0.94; N 1.71 2.71 -0.92"}, "path": {"about": "Energies here are r²SCAN's with the quicker settings, over form A, which is the lowest with the final ones. These hops can be repeated without end, and each round advances the guest by 2.44 Å along [1 0 0] on average.", "forms": {"A": {"energy, eV": 0.0, "form": "The guest is on a site of V, 0.13 Å from its centre. Empty site: V (2.9 Å from the guest)."}, "B": {"energy, eV": 0.16, "form": "The guest is on a site of V, 0.06 Å from its centre. Empty site: V (2.7 Å from the guest)."}}, "hops": [{"from": "A", "to": "B", "in which": "an atom of V moves 2.75 Å", "top, eV": 2.43}, {"from": "B", "to": "B", "in which": "the guest moves 2.67 Å", "top, eV": 1.91}, {"from": "B", "to": "A", "in which": "an atom of V moves 2.75 Å", "top, eV": 2.43}, {"from": "A", "to": "A", "in which": "the guest moves 3.0 Å", "top, eV": 2.29}]}, "run_times": ["r²SCAN relaxation of the perfect supercell, in our DFT code (108 atoms): 55 s on 16 vCPUs (AMD EPYC).", "r²SCAN single points at the full cutoff, on the fine mesh with a search for lower electronic states, and on the coarse mesh, in our DFT code, 2 runs (107 to 108 atoms): 657 to 684 s each on 16 vCPUs (AMD EPYC).", "single points in PBEsol, RPBE, optB86b-vdW, in our DFT code, 2 runs (107 to 108 atoms): 103 to 105 s each on 8 vCPUs (AMD EPYC).", "relaxations of a reference crystal or molecule in each functional, in our DFT code, 8 runs (1 to 9 atoms): 8 to 49 s each on 8 vCPUs (AMD EPYC).", "a search for forms and paths with the learned potential PET-MAD-S 1.6, which only proposes structures (107 atoms): 1,690 s on 8 vCPUs (AMD EPYC).", "a stretch of the search for the lowest path, which is many r²SCAN relaxations and elastic bands, in our DFT code (107 atoms): 1,329 s on one H100.", "r²SCAN single points at the full cutoff, on the fine mesh with a search for lower electronic states, and on the coarse mesh, in our DFT code, 8 runs (107 to 108 atoms): 33 to 56 s each on one H100.", "single points in PBEsol, RPBE, optB86b-vdW, in our DFT code, 2 runs (107 to 108 atoms): 36 to 197 s each on one H100.", "a search for single sites' forms with the learned potential PET-MAD-S 1.6, which only proposes structures, 2 runs (107 to 108 atoms): 58 to 533 s each on 4 vCPUs (AMD EPYC).", "r²SCAN relaxations of one site, in our DFT code, 2 runs (107 to 108 atoms): 326 to 436 s each on 8 vCPUs (AMD EPYC, AMD EPYC 9755)."]}